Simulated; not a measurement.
{"material": "ZrO2 with Mn on 3.12% of the cation sites and compensating vacancies on 1.56% of the O sites, stress-free", "series": ["ZrO2 with 1 X on cation sites and 1 anion vacancy, in a cell of 32 formula units, stress-free: the element X changes", "Fluorite oxides with 1 Mn on cation sites and 1 anion vacancy, in a cell of 32 formula units, stress-free: the host changes", "ZrO2 with n Mn on cation sites and n anion vacancies, in a cell of 32 formula units, stress-free: the number n changes"], "method": "Plane-wave PAW DFT in our DFT code, with static nuclei, in a neutral periodic cell of 32 formula units, Zr31MnO63. Structures were searched with the learned potential PET-MAD, which also proposed the steps, and relaxed on r²SCAN+rVV10's forces at the k-point (¼, ¼, ¼). Values in r²SCAN, PBEsol and LDA are each relaxed again in that functional, on its own lattice, and HSE06's are single points on the r²SCAN+rVV10 structures. Energies, gaps and charges are taken on four k-points that include Γ, after a search for lower electronic states, which also tries spin in the main method, and in the others if the gap is narrow. A gap is between the last filled and the first empty level there, a defect's included. The smooth cutoff is centred at 570 eV, or 510 eV in HSE06. The cell's edges are free and its angles held. The polar phase's long axis is a, its polar and spacer layers alternate along b, and its polar axis is c. Space groups are those of the pure oxides. The starting state was tested for a plateau by relaxing its atoms further, towards 0.001 eV/Å, and then its cell if they moved, and any fall of over 0.5 meV per formula unit was kept. The reversed states and any minimum on a route weren't tested so. The cations are in one fixed quasi-random arrangement. The moments of Mn start high and parallel, and there is no Hubbard U. VASP 6.6.1 repeated the r²SCAN+rVV10 points at (¼, ¼, ¼) and 600 eV. Coordinations are Hoppe's effective ones, with their weighted bond lengths. The dopants' and vacancies' sites aren't searched again in the reversed state, so it can differ in energy. Uniform reversal is a climbing elastic band on which the rows of anions along c are held in step, as is the ions' net shift along a and b. The atoms are otherwise free. A barrier is its top over the starting state. That top wasn't tested for a second unstable direction, so a lower way may lie beside it. The polarisation is half the charge that a reversal moves along c, by Berry phases. Those phases, and the images' and the reversed state's energies, are at (¼, ¼, ¼). The steepest slope is the field along c at which the band's own path would run downhill throughout. Nothing is relaxed in a field, so it only estimates the intrinsic coercive field. Real films switch by nuclei and moving walls, at lower fields. The free path holds no atoms, and its barrier depends on the cell's size. It was searched with PET-MAD, on which its way between the saddles rests. The other methods have only the saddle that is highest in the main one.", "known_errors": ["The checks against measurements give mean differences, for r²SCAN+rVV10 unless another method is named. Our marks were set beforehand. A value's is in brackets, and changes between compositions or stresses have to be within 50% of their size, with 80% going the right way.", "The polarisation by the tetragonal route, against spontaneous ones inferred from Y-doped HfO2 films: 12% off on 3 values (mark 20%). This met our marks.", "That polarisation, against √3 times the remanent one of (111) HfO2 films with Ce, Y or Zr: 2.1 times as large on 5 values (mark 20%); the changes are 46% off; 2 of 2 go the right way. This missed our marks. A remanent value counts only the part of a film that is polar and switches.", "The steepest slope of a uniform reversal's energy against its polarisation, on the route where it's least, against the coercive fields along c of (111) HfO2 films with Ce, Y or Zr: 7.7 times as large on 5 values (mark 50%). This missed our marks. Films switch by nuclei and moving walls.", "Barriers have no measured values. Other dopants weren't checked, nor the effects of vacancies or strain.", "VASP's r²SCAN+rVV10 differs by 4% on 22 barriers (of 74 meV per formula unit on average).", "In undoped crystals, on 24 barriers (of 106 meV per formula unit on average), the differences from the RPA are 5% for r²SCAN+rVV10, 7% for r²SCAN, 5% for PBEsol, 9% for LDA and 12% for HSE06.", "The free path is searched twice, the second time harder, and the lower sound one is kept. ", "Our DFT code warns that the Berry phases' mesh is coarse, but 2×2×4 k-points changed 15 polarisations by 0.3% at most.", "Another quasi-random arrangement of the dopants changed 48 uniform barriers by 11% on average, and 37 meV per formula unit at most."], "starting_state": {"r²SCAN+rVV10": {"a_b_c_A": [5.265, 5.058, 5.095], "volume_per_cation_site_A3": 33.92, "by_element": {"Mn": {"coordination": 5.6, "bond_A": 2.163, "bader_charge_e": 1.5}, "Zr": {"coordination": 6.7, "bond_A": 2.143, "bader_charge_e": 2.69}, "O": {"coordination": 3.4, "bond_A": 2.143, "bader_charge_e": -1.35}}, "mean_anion_shifts_from_fluorite_A": {"tetragonal_along_a": 0.348, "polar_along_c": 0.277, "antipolar_along_c": 0.274}, "moment_muB": 5.0}, "gap_eV": {"r²SCAN+rVV10": 2.06, "HSE06": 3.55}}, "uniform_reversal": {"by the tetragonal structure": {"motion": "The threefold oxygens go back through their fluorite sites, and the same layers end polar.", "barrier_meV_per_formula_unit": {"r²SCAN+rVV10": 32.3, "r²SCAN": 32.0, "PBEsol": 32.1, "LDA": 28.3, "HSE06": 31.2, "r²SCAN+rVV10 in VASP": 32.1}, "polarisation_uC_per_cm2": {"r²SCAN+rVV10": 49.5, "r²SCAN": 47.5, "PBEsol": 50.2, "LDA": 51.9}, "steepest_slope_as_a_field_there_and_back_MV_per_cm": {"r²SCAN+rVV10": [8.9, 7.0], "r²SCAN": [8.7, 6.8], "PBEsol": [8.8, 7.1], "LDA": [8.5, 7.1]}, "reversed_state's_energy_meV_per_formula_unit": {"r²SCAN+rVV10": 9.2, "r²SCAN": 8.8, "PBEsol": 8.4, "LDA": 8.4}, "r²SCAN+rVV10": {"tetragonal_minimum": "yes", "anions'_mean_travel_against_the_cations_A": 0.54, "effective_charge_of_an_anion_over_that_travel_e": -1.97, "images": {"charge_switched_uC_per_cm2": [0.0, 6.6, 13.0, 19.5, 26.4, 36.6, 49.0, 62.9, 74.2, 80.3, 85.9, 92.3, 98.9], "energy_meV_per_formula_unit": [0.0, 5.4, 17.0, 27.3, 31.2, 24.9, 17.2, 25.8, 32.3, 29.9, 23.3, 14.0, 9.2], "largest_force_left_eV_per_A": 0.06}}, "top": {"r²SCAN+rVV10": {"a_b_c_A": [5.234, 5.088, 5.096], "volume_per_cation_site_A3": 33.92, "by_element": {"Mn": {"coordination": 5.6, "bond_A": 2.164, "bader_charge_e": 1.53}, "Zr": {"coordination": 6.4, "bond_A": 2.138, "bader_charge_e": 2.69}, "O": {"coordination": 3.3, "bond_A": 2.139, "bader_charge_e": -1.35}}, "mean_anion_shifts_from_fluorite_A": {"tetragonal_along_a": 0.294, "polar_along_c": -0.121, "antipolar_along_c": -0.099}, "moment_muB": 5.0}, "gap_eV": {"r²SCAN+rVV10": 2.33, "HSE06": 3.89}}}, "with the layers changing roles": {"motion": "The spacer layers turn polar as the polar ones turn into spacers. Halfway is the Pbcn structure, or the tetragonal one where the antipolar shift vanishes.", "barrier_meV_per_formula_unit": {"r²SCAN+rVV10": 42.1, "r²SCAN": 40.5, "PBEsol": 41.3, "LDA": 39.9, "HSE06": 39.8, "r²SCAN+rVV10 in VASP": 41.8}, "polarisation_uC_per_cm2": {"r²SCAN+rVV10": 50.6, "r²SCAN": 48.2, "PBEsol": 51.0, "LDA": 53.0}, "steepest_slope_as_a_field_there_and_back_MV_per_cm": {"r²SCAN+rVV10": [9.1, 7.4], "r²SCAN": [8.9, 7.3], "PBEsol": [9.2, 7.3], "LDA": [9.0, 7.1]}, "reversed_state's_energy_meV_per_formula_unit": {"r²SCAN+rVV10": 17.7, "r²SCAN": 17.3, "PBEsol": 18.2, "LDA": 19.7}, "antipolar_shift_near_halfway_A": {"r²SCAN+rVV10": 0.01, "r²SCAN": 0.0, "PBEsol": 0.0, "LDA": 0.0}, "r²SCAN+rVV10": {"anions'_mean_travel_against_the_cations_A": 0.552, "effective_charge_of_an_anion_over_that_travel_e": -1.97, "images": {"charge_switched_uC_per_cm2": [0.0, 5.8, 11.7, 17.6, 24.3, 31.9, 40.5, 50.8, 60.4, 69.3, 76.8, 83.2, 89.4, 95.2, 101.2], "energy_meV_per_formula_unit": [0.0, 4.2, 14.2, 25.2, 32.1, 31.5, 24.7, 20.2, 26.4, 37.3, 42.1, 38.5, 29.7, 21.3, 17.7], "largest_force_left_eV_per_A": 0.08}}, "top": {"r²SCAN+rVV10": {"a_b_c_A": [5.24, 5.095, 5.097], "volume_per_cation_site_A3": 34.02, "by_element": {"Mn": {"coordination": 5.1, "bond_A": 2.144, "bader_charge_e": 1.52}, "Zr": {"coordination": 6.3, "bond_A": 2.134, "bader_charge_e": 2.69}, "O": {"coordination": 3.2, "bond_A": 2.136, "bader_charge_e": -1.35}}, "mean_anion_shifts_from_fluorite_A": {"tetragonal_along_a": 0.305, "polar_along_c": -0.135, "antipolar_along_c": 0.113}, "moment_muB": 5.0}, "gap_eV": {"r²SCAN+rVV10": 2.39, "HSE06": 3.93}}}, "across the cation planes": {"motion": "The threefold oxygens go on through a plane of cations, by the Pbcm structure. That moves charge the opposite way to the other two routes.", "barrier_meV_per_formula_unit": {"r²SCAN+rVV10": 125.8, "r²SCAN": 137.3, "PBEsol": 129.0, "LDA": 126.0, "HSE06": 157.7, "r²SCAN+rVV10 in VASP": 126.1}, "polarisation_uC_per_cm2": {"r²SCAN+rVV10": 65.2, "r²SCAN": 66.6, "PBEsol": 65.3, "LDA": 65.3}, "steepest_slope_as_a_field_there_and_back_MV_per_cm": {"r²SCAN+rVV10": [13.7, 13.7], "r²SCAN": [14.5, 14.5], "PBEsol": [14.2, 14.2], "LDA": [14.1, 14.1]}, "reversed_state's_energy_meV_per_formula_unit": {"r²SCAN+rVV10": 0.0, "r²SCAN": 0.0, "PBEsol": 0.0, "LDA": 0.0}, "r²SCAN+rVV10": {"anions'_mean_travel_against_the_cations_A": 0.7, "effective_charge_of_an_anion_over_that_travel_e": -2.0, "images": {"charge_switched_uC_per_cm2": [0.0, 8.3, 18.8, 32.1, 47.8, 65.2, 82.5, 98.2, 111.5, 122.1, 130.4], "energy_meV_per_formula_unit": [0.0, 7.6, 31.6, 69.5, 108.5, 125.6, 108.5, 69.5, 31.6, 7.6, 0.0], "largest_force_left_eV_per_A": 0.08}}, "top": {"r²SCAN+rVV10": {"a_b_c_A": [5.292, 5.008, 5.003], "volume_per_cation_site_A3": 33.15, "by_element": {"Mn": {"coordination": 4.9, "bond_A": 2.094, "bader_charge_e": 1.48}, "Zr": {"coordination": 6.1, "bond_A": 2.124, "bader_charge_e": 2.67}, "O": {"coordination": 3.1, "bond_A": 2.111, "bader_charge_e": -1.34}}, "mean_anion_shifts_from_fluorite_A": {"tetragonal_along_a": 0.356, "polar_along_c": 0.615, "antipolar_along_c": 0.615}, "moment_muB": 5.0}, "gap_eV": {"r²SCAN+rVV10": 2.08, "HSE06": 3.56}}}}, "easiest_uniform_route": {"r²SCAN+rVV10": "by the tetragonal structure", "r²SCAN": "by the tetragonal structure", "PBEsol": "by the tetragonal structure", "LDA": "by the tetragonal structure", "HSE06": "by the tetragonal structure", "r²SCAN+rVV10 in VASP": "by the tetragonal structure"}, "lowest_free_path_found": {"search": "PET-MAD relaxed 14 paths, towards 3 reversed states. The one that was kept, by its r²SCAN+rVV10 top, began as the route by the tetragonal structure, taken as a moving front. It has 2 high summits in PET-MAD, of which r²SCAN+rVV10 refined 2.", "barrier_meV_per_formula_unit": {"r²SCAN+rVV10": 29.8, "r²SCAN": 30.2, "PBEsol": 29.8, "LDA": 24.9, "HSE06": 29.4, "r²SCAN+rVV10 in VASP": 29.6}, "r²SCAN+rVV10": {"barrier_eV_per_cell": 0.95, "barrier_over_the_lowest_uniform_one": 0.92, "rows_of_oxygen_at_the_top": {"under a fifth of the way": 0, "on their way": 7, "over four fifths of the way": 1}}, "top": {"r²SCAN+rVV10": {"a_b_c_A": [5.227, 5.088, 5.095], "volume_per_cation_site_A3": 33.87, "by_element": {"Mn": {"coordination": 5.5, "bond_A": 2.165, "bader_charge_e": 1.52}, "Zr": {"coordination": 6.4, "bond_A": 2.14, "bader_charge_e": 2.69}, "O": {"coordination": 3.3, "bond_A": 2.141, "bader_charge_e": -1.35}}, "mean_anion_shifts_from_fluorite_A": {"tetragonal_along_a": 0.29, "polar_along_c": -0.111, "antipolar_along_c": -0.089}, "moment_muB": 5.0}, "gap_eV": {"r²SCAN+rVV10": 2.49, "HSE06": 4.06}}}, "changes": {"from": "ZrO2, stress-free", "the barrier to uniform reversal by the tetragonal structure, in meV per formula unit": {"r²SCAN+rVV10": -9.9, "r²SCAN": -8.8, "PBEsol": -9.4, "LDA": -10.7, "HSE06": -9.9, "methods_agree_on_the_sign": "yes"}, "the barrier to uniform reversal with the layers changing roles, in meV per formula unit": "Not compared, as the two cases' bands pass by different structures halfway.", "the barrier to uniform reversal across the cation planes, in meV per formula unit": {"r²SCAN+rVV10": -3.3, "r²SCAN": -5.1, "PBEsol": -5.8, "LDA": -4.7, "HSE06": -6.1, "methods_agree_on_the_sign": "yes"}, "the barrier on the lowest free path found, in meV per formula unit": {"r²SCAN+rVV10": -12.4, "r²SCAN": -10.6, "PBEsol": -11.8, "LDA": -13.4, "HSE06": -11.5, "methods_agree_on_the_sign": "yes", "note": "The two paths differ in kind, as only one has its rows in step at its top."}, "the polarisation that reverses by the tetragonal structure, in μC/cm²": {"r²SCAN+rVV10": -4.2, "r²SCAN": -4.2, "PBEsol": -4.3, "LDA": -4.5, "methods_agree_on_the_sign": "yes"}, "the polarisation that reverses across the cation planes, in μC/cm²": {"r²SCAN+rVV10": -1.3, "r²SCAN": -1.2, "PBEsol": -0.9, "LDA": -0.8, "methods_agree_on_the_sign": "yes"}}, "r²SCAN+rVV10_structure_at_the_top_by_the_tetragonal_structure": {"cell_A": [[10.467, 0.0, 0.0], [0.0, 10.176, 0.0], [0.0, 0.0, 10.192]], "fractional_positions": {"Mn": "0.9951 0.0125 0.0371", "Zr": "0.9924 0.0041 0.5287; 0.0051 0.2408 0.2743; 0.0099 0.2394 0.7821; 0.9912 0.5060 0.0284; 0.9955 0.4930 0.5163; 0.0077 0.7529 0.2721; 0.0204 0.7318 0.7604; 0.2539 0.0030 0.2723; 0.2586 0.0065 0.7821; 0.2402 0.2454 0.0274; 0.2396 0.2474 0.5287; 0.2518 0.5047 0.2767; 0.2634 0.5058 0.7820; 0.2373 0.7508 0.0274; 0.2476 0.7531 0.5234; 0.4936 0.0060 0.0278; 0.4896 0.0077 0.5263; 0.5024 0.2478 0.2754; 0.5079 0.2532 0.7760; 0.4903 0.5085 0.0316; 0.4906 0.5032 0.5233; 0.5062 0.7468 0.2805; 0.5154 0.7477 0.7771; 0.7551 0.0020 0.2707; 0.7450 0.0127 0.7657; 0.7438 0.2424 0.0246; 0.7438 0.2526 0.5194; 0.7546 0.5028 0.2759; 0.7627 0.5066 0.7757; 0.7408 0.7443 0.0336; 0.7517 0.7508 0.5260", "O": "0.1455 0.1261 0.1572; 0.1010 0.1171 0.4018; 0.1439 0.1123 0.6500; 0.1096 0.1137 0.9016; 0.0834 0.3640 0.1300; 0.1537 0.3672 0.3849; 0.0817 0.3529 0.6274; 0.1686 0.3557 0.8739; 0.1409 0.6180 0.1465; 0.1023 0.6195 0.3962; 0.1519 0.6173 0.6488; 0.1112 0.6093 0.8967; 0.0938 0.8639 0.1312; 0.1614 0.8624 0.3767; 0.0915 0.8561 0.6193; 0.1550 0.8559 0.8702; 0.3932 0.1355 0.1474; 0.3499 0.1332 0.3978; 0.3933 0.1389 0.6484; 0.3574 0.1385 0.8994; 0.3335 0.3942 0.1264; 0.4053 0.3891 0.3779; 0.3336 0.3937 0.6272; 0.4187 0.3985 0.8767; 0.3904 0.6384 0.1504; 0.3530 0.6322 0.3975; 0.4033 0.6382 0.6480; 0.3597 0.6411 0.8993; 0.3396 0.8937 0.1244; 0.4089 0.8871 0.3827; 0.3393 0.8941 0.6291; 0.4187 0.8948 0.8750; 0.6414 0.1142 0.1450; 0.6005 0.1185 0.3944; 0.6409 0.1275 0.6432; 0.6033 0.1188 0.8951; 0.5839 0.3582 0.1257; 0.6531 0.3656 0.3795; 0.5863 0.3694 0.6300; 0.6707 0.3584 0.8731; 0.6384 0.6158 0.1540; 0.6041 0.6213 0.4042; 0.6546 0.6290 0.6542; 0.6104 0.6174 0.9031; 0.5887 0.8612 0.1321; 0.6614 0.8629 0.3825; 0.5971 0.8761 0.6362; 0.6794 0.8643 0.8832; 0.8851 0.1433 0.1525; 0.8512 0.1252 0.4011; 0.8917 0.1322 0.6480; 0.8550 0.1206 0.8955; 0.8303 0.3982 0.1196; 0.9016 0.3798 0.3776; 0.8333 0.3916 0.6246; 0.9182 0.3938 0.8748; 0.8910 0.6349 0.1495; 0.8518 0.6276 0.3989; 0.9039 0.6240 0.6424; 0.8644 0.6539 0.8932; 0.8417 0.8880 0.1262; 0.9063 0.8808 0.3901; 0.8529 0.8772 0.6586"}}, "run_times": ["tighter r²SCAN+rVV10 relaxations of the phases in our DFT code, 4 runs (95 atoms): 118 to 134 s each on 8 vCPUs (Intel Xeon).", "one route's r²SCAN+rVV10 relaxations and elastic bands in our DFT code, with starts and steps from PET-MAD, 3 runs (95 atoms): 1,844 to 2,106 s each on 8 vCPUs (AMD EPYC).", "a search for paths with PET-MAD, and its r²SCAN+rVV10 saddles in our DFT code, 2 runs (95 atoms): 1,019 to 1,177 s each on 16 vCPUs (AMD EPYC).", "r²SCAN+rVV10 single points in our DFT code, with a search for lower electronic states and Bader charges (95 atoms): 2,479 s on 16 vCPUs (Intel Xeon).", "the phases, bands and saddle relaxed again in r²SCAN, in our DFT code, with steps from PET-MAD (95 atoms): 2,842 s on 8 vCPUs (AMD EPYC).", "tighter r²SCAN relaxations of the phases in our DFT code (95 atoms): 363 s on 8 vCPUs (Intel Xeon).", "r²SCAN single points in our DFT code, with a search for lower electronic states (95 atoms): 638 s on 16 vCPUs (AMD EPYC).", "the phases, bands and saddle relaxed again in PBEsol, in our DFT code, with steps from PET-MAD (95 atoms): 1,585 s on 8 vCPUs (AMD EPYC).", "tighter PBEsol relaxations of the phases in our DFT code (95 atoms): 281 s on 8 vCPUs (Intel Xeon).", "PBEsol single points in our DFT code, with a search for lower electronic states (95 atoms): 389 s on 16 vCPUs (AMD EPYC).", "the phases, bands and saddle relaxed again in LDA, in our DFT code, with steps from PET-MAD (95 atoms): 1,691 s on 8 vCPUs (AMD EPYC).", "tighter LDA relaxations of the phases in our DFT code (95 atoms): 216 s on 8 vCPUs (Intel Xeon).", "LDA single points in our DFT code, with a search for lower electronic states (95 atoms): 1,071 s on 16 vCPUs (Intel Xeon).", "HSE06 single points in our DFT code, with a search for lower electronic states (95 atoms): 7,978 s on 16 vCPUs (AMD EPYC).", "r²SCAN+rVV10 single points in our DFT code, with a search for lower electronic states and Berry phases (95 atoms): 1,747 s on 16 vCPUs (AMD EPYC).", "r²SCAN single points in our DFT code, with a search for lower electronic states and Berry phases (95 atoms): 1,881 s on 16 vCPUs (AMD EPYC).", "PBEsol single points in our DFT code, with a search for lower electronic states and Berry phases (95 atoms): 3,628 s on 16 vCPUs (Intel Xeon).", "LDA single points in our DFT code, with a search for lower electronic states and Berry phases (95 atoms): 862 s on 16 vCPUs (AMD EPYC)."]}